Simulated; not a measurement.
{"formula": "Pr2H4S", "space_group": "R-3m", "property": "electric field gradients and quadrupole couplings", "method": {"name": "r²SCAN", "program": "our DFT code", "known_error": "In our tests on 74 crystals, 83 quadrupole couplings of various elements lay typically 10% from the measured ones, and within 25% four times in five, though small ones can be far off."}, "notes": ["The gradients are for atoms at rest. Vzz is the tensor's principal value of largest size. A coupling is the size of eQVzz/h, for the isotope's tabulated quadrupole moment Q (Stone, IAEA, INDC(NDS)-0833, 2021). A site's number counts its element's sites in the structure's order.", "Our tests had no ²H.", "Any hyperfine field from the 4f moments of Pr is left out.", "The remaining notes are on the crystal's structure and ground state.", "Pr is calculated as trivalent, with its 4f electrons held in the core, so their moment and levels are left out. Its PAW file is pslibrary's, regenerated with an added f projector that was set by agreement with VASP.", "The gap in r²SCAN is typically 20 to 30% too narrow, by our tests."], "values": {"sites": {"Pr": {"Vzz_1e21_V_per_m2": null}, "H1": {"Vzz_1e21_V_per_m2": 0.169, "asymmetry": 0.0, "isotope": "2H", "quadrupole_coupling_size_MHz": 0.012, "highest_NQR_line_MHz": 0.009}, "H2": {"Vzz_1e21_V_per_m2": -0.46, "asymmetry": 0.0, "isotope": "2H", "quadrupole_coupling_size_MHz": 0.032, "highest_NQR_line_MHz": 0.024}, "S": {"Vzz_1e21_V_per_m2": -0.055, "asymmetry": 0.0, "Vzz_axis": "along c (towards a neighbouring H)", "isotope": "33S", "quadrupole_coupling_size_MHz": 0.092, "highest_NQR_line_MHz": 0.046}}}, "structure": {"cell": {"a": 3.945, "c": 21.842}, "sites": [["Pr", "6c", 0, 0, 0.2451], ["H", "6c", 0, 0, 0.1368], ["H", "6c", 0, 0, 0.4315], ["S", "3a", 0, 0, 0]], "relaxed_in": "r²SCAN", "starting_structure": "a guess, made by putting other elements into another crystal's structure, and relaxing or resizing it with learned potentials"}, "ground_state": {"method": "r²SCAN", "program": "our DFT code", "energy_above_hull_meV_per_atom": 0, "magnetic_order_without_4f_moments": "none"}, "notes_on_the_results": {"notes": ["In 10²¹ V/m², Vzz comes out as +6.57 (asymmetry 0.00) at Pr. That isn't given as a value, since the 4f electrons are frozen as a round shell, which leaves out their own gradient.", "By Löwdin's projections, S's p orbital along the axis of Vzz holds 1.57 electrons, and the two across it 1.60 each on average. These counts move charge from anions to cations, so they compare only between sites with like neighbours, and to about 0.03 electron. In our tests an imbalance of under 0.2 electron followed the gradient poorly."]}, "run_times": {"this_property": ["Our DFT code, r²SCAN single point with electric field gradients (7 atoms, 400 k-points): 4 s on 4 vCPUs (Intel Xeon).", "Our DFT code, r²SCAN single point (7 atoms, 400 k-points): 8 s on 4 vCPUs (Intel Xeon).", "Together these used 48 vCPU-seconds."]}}